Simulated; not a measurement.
{"formula": "Ba10TiRu4O20", "space_group": "Fmm2", "property": "magnetic moments under pressure", "method": {"name": "r²SCAN, from cells of slightly less and more volume with the shape and atoms relaxed, at 0 K", "program": "dft", "known_error": "In our tests of r²SCAN on three strongly magnetic metals, the net moment's fall with pressure was within 12% of the measured one in two of them, but three times too small in YFe₂, and in 29 crystals whose d ln m/d ln V was 1 or more, another meta-GGA found no magnetic order in half, and typically differed by a factor of two in the rest."}, "notes": ["The remaining notes are on the crystal's structure and ground state.", "Without a U, r²SCAN can turn an insulating oxide or halide with moments into a metal.", "r²SCAN can give a metal moments that are too large, or that the real one lacks, and can choose the wrong order."], "caution": "Some of these results are doubtful; see the notes after them.", "structure": {"cell": {"a": 5.665, "b": 66.836, "c": 5.667}, "sites": [["Ba", "8c", 0, 0.0289, 0.0019], ["Ba", "8c", 0, 0.0709, 0.4999], ["Ba", "8c", 0, 0.129, 0.5], ["Ba", "8c", 0, 0.171, 1], ["Ba", "8c", 0, 0.229, 1], ["Ti", "4a", 0, 0, 0.5107], ["Ru", "8c", 0, 0.1, 1], ["Ru", "8c", 0, 0.2, 0.5], ["O", "8c", 0, 0.0296, 0.4933], ["O", "8c", 0, 0.0694, 1], ["O", "8c", 0, 0.1306, 1], ["O", "8c", 0, 0.1694, 0.5], ["O", "8c", 0, 0.2306, 0.5], ["O", "8d", 0.247, 0, 0.7425], ["O", "16e", 0.25, 0.0999, 0.25], ["O", "16e", 0.25, 0.2, 0.25]], "relaxed_in": "r²SCAN", "starting_structure": "a guess, made by putting other elements into another crystal's structure, and relaxing or resizing it with learned potentials"}, "values": {"log_moment_slope_with_log_volume": null, "hydrostatic_bulk_modulus_GPa": 112}, "ground_state": {"method": "r²SCAN", "program": "dft", "energy_above_hull_meV_per_atom": 3, "magnetic_order": "ferromagnetic", "kind_of_order_is_decided_in_this_method": false}, "notes_on_the_results": {"notes": ["With 2% less and more volume (steps of 0.02 in ln V), and the shape and atoms relaxed, in the same magnetic order, the pressure changes by +2.33 and −2.17 GPa, which is a bulk modulus of 112 GPa. Each 1% of volume changes a by 0.33%, b by 0.32% and c by 0.35%.", "The integral of the spin density's size, which is 0.24 μB per atom, changes by −2.08% when squeezed and by +0.18% when stretched. Those make no single slope, as where the spin state changes. The squeezed side alone gives a d ln m/d ln V of 1.04 and the stretched side 0.09, and neither counts as a result.", "The remaining notes are on the crystal's structure and ground state.", "The magnetic order is undecided, since the lowest states are too close to rank with confidence.", "The ground state leaves out spin–orbit coupling, which is strong on Ru, and can change or remove the moments, and with them the order and any gap."]}, "run_times": {"this_property": ["r²SCAN relaxation in a fixed cell, 8 runs (35 atoms, 169 k-points, spin-polarised): from 2.6 min (3 steps) to 5.0 min (5 steps) on 16 vCPUs (AMD EPYC), summing to 32 min."]}}